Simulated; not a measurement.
{"formula": "YScCr2B8", "space_group": "Pmc2_1", "property": "magnetic moments under pressure", "method": {"name": "r²SCAN, from cells of slightly less and more volume with the shape and atoms relaxed, at 0 K", "program": "dft", "known_error": "In our tests of r²SCAN on three strongly magnetic metals, the net moment's fall with pressure was within 12% of the measured one in two of them, but three times too small in YFe₂, and in 29 crystals whose d ln m/d ln V was 1 or more, another meta-GGA found no magnetic order in half, and typically differed by a factor of two in the rest."}, "notes": ["The remaining notes are on the crystal's structure and ground state.", "r²SCAN puts the magnetic metals Cr, Fe and Co too low in energy beside many of their compounds, so one that has been made can seem unstable, most of all where that element is among its competing phases.", "r²SCAN can give a metal moments that are too large, or that the real one lacks, and can choose the wrong order."], "values": {"log_moment_slope_with_log_volume": 2.26, "hydrostatic_bulk_modulus_GPa": 207}, "structure": {"cell": {"a": 3.388, "b": 5.876, "c": 11.355}, "sites": [["Y", "2a", 0, 0.1244, 0], ["Sc", "2a", 0, 0.3744, 0.302], ["Cr", "2a", 0, 0.1241, 0.7347], ["Cr", "2a", 0, 0.379, 0.5686], ["B", "2b", 0.5, 0.0382, 0.3356], ["B", "2b", 0.5, 0.1143, 0.1847], ["B", "2b", 0.5, 0.1398, 0.6052], ["B", "2b", 0.5, 0.2292, 0.4577], ["B", "2b", 0.5, 0.2771, 0.8431], ["B", "2b", 0.5, 0.3683, 0.7001], ["B", "2b", 0.5, 0.3851, 0.1208], ["B", "2b", 0.5, 0.4671, 0.965]], "relaxed_in": "r²SCAN", "starting_structure": "a calculated one from the Open Quantum Materials Database"}, "ground_state": {"method": "r²SCAN", "program": "dft", "energy_above_hull_meV_per_atom": 10, "magnetic_order": "ferrimagnetic"}, "notes_on_the_results": {"notes": ["With 2% less and more volume (steps of 0.02 in ln V), and the shape and atoms relaxed, in the same magnetic order, the pressure changes by +4.32 and −3.98 GPa, which is a bulk modulus of 207 GPa. Each 1% of volume changes a by 0.40%, b by 0.30% and c by 0.30%.", "The integral of the spin density's size, which is 0.34 μB per atom, changes by −4.51% when squeezed and by +4.53% when stretched, so d ln m/d ln V is 2.26.", "The remaining notes are on the crystal's structure and ground state.", "Its opposed Cr moments are equal, as in an antiferromagnet, and it counts as ferrimagnetic only because no symmetry relates their sites."]}, "run_times": {"this_property": ["r²SCAN relaxation in a fixed cell, 6 runs (24 atoms, 360 k-points, spin-polarised): from 35 s (2 steps) to 2.1 min (4 steps) on 16 vCPUs, summing to 8.5 min."]}}